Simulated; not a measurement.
{"formula": "CdSe", "space_group": "P6_3mc", "property": "an insulator's onset of absorption, refractive index and limiting solar efficiency", "method": {"name": "an absorption spectrum, starting from the crystal as relaxed in r²SCAN+rVV10", "program": "dft", "settings": {"gap": "G0W0", "wavelength": 589, "thickness": 500}, "run_in": "r²SCAN+rVV10", "by_quantity": ["optical gap: r²SCAN+rVV10 with independent particles and G₀W₀'s gap, where absorption reaches 1 per μm", "band gap: G₀W₀ from r²SCAN", "birefringence: r²SCAN+rVV10 with independent particles and G₀W₀'s gap, at long wavelengths; in size", "electronic permittivity: r²SCAN+rVV10 with independent particles and G₀W₀'s gap; a mean over directions", "refractive index: r²SCAN+rVV10 with independent particles and G₀W₀'s gap, at long wavelengths; a mean over directions"], "in_general": "Direct transitions are summed as independent particles, usually on r²SCAN's bands, and all are moved by one shift, to the chosen method's least direct gap. Excitons, local fields, phonons and spin–orbit coupling are left out. Abbe numbers are typically a quarter too high, and absorption near the edge is often only half the measured. The DFT code gives the shifted dielectric function and the gap's transitions, from few k-points, since it interpolates by k·p theory. Our own scripts work out the absorption, indices, Kane energy and a film's limiting efficiency under NREL's ASTM G173 spectrum.", "caveats": ["A shift to G₀W₀'s gap, with no excitons to draw the absorption back down, tends to make the index and its dispersion too low, most where the gap is wide."]}, "notes": ["A shift to G₀W₀'s gap, with no excitons to draw the absorption back down, tends to make the index and its dispersion too low, most where the gap is wide. Our tests of the index and the Abbe number were with HSE06's gap."], "structure": {"cell": {"a": 4.317, "c": 7.041}, "sites": [["Cd", "2b", "1/3", "2/3", 0], ["Se", "2b", "1/3", "2/3", 0.3759]], "relaxed_in": "r²SCAN+rVV10", "starting_structure": "a measured one from the Crystallography Open Database"}, "values": {"photon_energy_at_which_absorption_reaches_1_per_μm_in_eV": 1.85, "height_of_the_onset_of_absorption_above_the_band_gap_in_eV": 0.03, "Kane_energy_of_the_transition_across_the_least_direct_gap_in_eV": 6.68, "spread_of_the_onset_of_absorption_between_polarisations_in_eV": 0.04, "absorption_coefficient_at_589_nm_in_per_μm": 4.39, "limiting_solar_efficiency_of_a_film_500_nm_thick_in_%": 25.4, "refractive_index_at_589_nm": 2.68, "refractive_index_at_589_nm_if_that_lies_below_the_direct_gap": null, "long-wave_refractive_index_by_independent_particles": 2.42, "electronic_permittivity_by_independent_particles": 5.87, "birefringence_at_589_nm": 0.033, "birefringence_at_589_nm_if_that_lies_below_the_direct_gap": null, "long-wave_birefringence_by_independent_particles": 0.009, "Abbe_number": null, "band_gap_by_G₀W₀_to_which_the_spectrum_is_moved_in_eV": 1.82}, "notes_on_the_results": {"notes": ["Optical spectrum by independent particles, in the DFT code with r²SCAN+rVV10, without excitons, local fields, phonons or spin–orbit coupling. Every transition is moved up by 0.73 eV, which makes the least direct gap the same as in G₀W₀ from r²SCAN, 1.82 eV. That is also its band gap.", "The transition across r²SCAN+rVV10's least direct gap, at Γ, is allowed: its Kane energy 2|p|²/m is 6.68 eV, as a mean over polarisations (10 across c and 0.00 along c). That is summed over the 2 transitions within about 0.03 eV of the lowest. Another strong one lies only 0.05 eV higher, and isn't counted.", "Averaged over polarisations, absorption reaches 1 per μm (10⁴ cm⁻¹) at 1.85 eV, which is 0.03 eV above the band gap of 1.82 eV, and 10 per μm at 3.13 eV. At 589 nm (2.10 eV) it is 4.4 per μm.", "The polarisations' onsets lie close together: their spread, from where one reaches 1 per μm to where all do, is 0.04 eV.", "Up to 9 eV, the mean ε₂ has peaks of 8.1 at 5.0 eV, 9.6 at 7.4 eV and 7.0 at 8.5 eV.", "With the ions held, the mean permittivity is 5.87 in the static limit, for a long-wave index of 2.42 and a birefringence of 0.009. At 589 nm the mean refractive index is 2.68 (2.67 across c and 2.70 along c), with a birefringence of 0.033. That photon's energy lies above the direct gap, so the index there is the real part of a complex one, and can change fast with the wavelength. The mean index doesn't rise from 656 nm to 486, where it is 2.73 and 2.64, so it has no Abbe number.", "Sunlight (AM1.5G) offers 19.1 mA/cm² above the band gap of 1.82 eV, of which a film 500 nm thick on a mirror, with no reflection at its front, absorbs 18.2. With only the radiative loss of a perfect absorber with that gap, the film's efficiency would be 25.4%."]}, "run_times": {"this_calculation": ["G₀W₀@r²SCAN quasiparticle energies with their ground state, 4 runs (4 atoms): from 8 s (2×2×2 k-mesh, 294 bands, 100 eV screening cutoff) to 3.2 min (100 k-points, 294 bands, 100 eV screening cutoff) on 4 vCPUs (Intel Xeon), summing to 7.0 min.", "G₀W₀@r²SCAN quasiparticle energies with their ground state, 2 runs (4 atoms): 2.6 min (144 k-points, 294 bands, 100 eV screening cutoff) and 8.2 min (2×2×2 k-mesh, 2,101 bands, 400 eV screening cutoff) on 16 vCPUs (Intel Xeon).", "r²SCAN+rVV10 single point with band energies (4 atoms, 108 k-points, bands at 21 k-points): 8 s on 4 vCPUs (Intel Xeon).", "r²SCAN+rVV10 single point with independent-particle optics, 2 runs (4 atoms, 196 k-points): 7 s (1 k-point for the optics, 8 empty bands) and 2.5 min (21 empty bands) on 4 vCPUs (Intel Xeon).", "Together these used 3.5 vCPU-hours."]}}